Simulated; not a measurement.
{"formula": "K2TlAsF6", "space_group": "P1", "property": "orbital make-up of the electronic states", "method": {"name": "r²SCAN, with Löwdin's projections of the states", "program": "our DFT code", "known_error": "In our tests on 61 crystals, our DFT code and VASP agreed within 0.05 eV on a centre and 1 point on a share nine times in ten, but another choice of orbitals often changes a share by 10 to 60% of itself, and typically moves a centre by 0.1 eV, or by 0.3 for an early metal's d and 0.7 for a metal's p."}, "notes": ["Our DFT code projects the states on free atoms' orbitals, made orthogonal by Löwdin's method, and our own script averages over energy, so counts and shares are approximate.", "A shell's centre is the mean energy of the middle 80% of its filled states, over all its element's atoms, and its marks are the means around their 10% and 90% points. Its count includes its share of the bonds, so a formally empty shell has one too.", "What a shell has below the lowest energy that is counted, as in the 2s bands of N, O and F, is left out, so its count can be short.", "Energies are from the valence-band top, and states are counted down to −12 eV, or −17 for K 3p, Tl 6s and As 4s. A shell may have gaps between its marks, so its centre is a mean and needn't be a level. Weight in a distant band can pull a mark far out, and the centre too.", "The shares of the highest filled and the lowest empty state are means over any states that are degenerate with them. Those within 0.3 eV can differ, since a flatter band nearby can outweigh that state.", "The rest of the states lies in shells that aren't named, such as most elements' outer s, or in no orbital, as between the atoms. Most metals' empty p shells aren't projected on, so their neighbours' counts and shares take in part of that weight.", "These states are calculated without spin–orbit coupling, which would split Tl 6p.", "The remaining notes are on the crystal's structure and ground state.", "Without spin–orbit coupling, the gap in r²SCAN of a halide of Tl or Pb is typically about 10% too narrow.", "With spin–orbit coupling a gap in r²SCAN is usually too narrow, so it needn't be nearer the real one than the gap without."], "caution": "The crystal's structure or ground state is in some doubt; see the notes after the results.", "values": {"filled_shells": {"K 3p": {"electrons_per_atom": 6.0, "centre_eV": -11.67, "lower_mark_eV": -11.8, "upper_mark_eV": -11.5}, "Tl 6s": {"electrons_per_atom": 1.8, "centre_eV": -2.59, "lower_mark_eV": -5.1, "upper_mark_eV": -0.4}, "Tl 6p": {"electrons_per_atom": 0.5, "centre_eV": -2.53, "lower_mark_eV": -6.4, "upper_mark_eV": -0.4}, "As 4s": {"electrons_per_atom": 1.6, "centre_eV": -7.19, "lower_mark_eV": -10.2, "upper_mark_eV": -0.4}, "As 4p": {"electrons_per_atom": 1.4, "centre_eV": -4.92, "lower_mark_eV": -5.9, "upper_mark_eV": -0.6}, "F 2p": {"electrons_per_atom": 5.6, "centre_eV": -3.45, "lower_mark_eV": -5.9, "upper_mark_eV": -1.7}}, "shares_within_0.3_eV_of_the_valence_band_top_percent": {"F 2p": 48, "Tl 6s": 20, "As 4s": 17, "As 4p": 9, "Tl 6p": 4, "the rest": 2}, "shares_within_0.3_eV_of_the_conduction_band_bottom_percent": {"Tl 6p": 45, "As 4p": 17, "F 2p": 11, "As 4s": 3, "Tl 6s": 1, "the rest": 24}, "shares_of_the_highest_filled_state_percent": {"F 2p": 47, "Tl 6s": 21, "As 4s": 17, "As 4p": 9, "Tl 6p": 5, "the rest": 1}, "shares_of_the_lowest_empty_state_percent": {"Tl 6p": 47, "As 4p": 15, "F 2p": 12, "As 4s": 2, "the rest": 24}}, "structure": {"cell": {"a": 6.003, "b": 6.245, "c": 6.24, "alpha": 66.31, "beta": 89.42, "gamma": 64.98}, "sites": [["K", "1a", 0, 0, 0], ["K", "1a", 0.4433, 0.0232, 0.4697], ["Tl", "1a", 0.7383, 0.5326, 0.2168], ["As", "1a", 0.2048, 0.5211, 0.7158], ["F", "1a", 0.0808, 0.3168, 0.611], ["F", "1a", 0.1646, 0.3205, 0.0437], ["F", "1a", 0.3232, 0.6367, 0.4169], ["F", "1a", 0.3884, 0.6483, 0.8454], ["F", "1a", 0.4962, 0.2329, 0.7989], ["F", "1a", 0.8124, 0.1068, 0.3416]], "relaxed_in": "r²SCAN", "starting_structure": "a calculated one from the Alexandria database"}, "ground_state": {"method": "r²SCAN", "program": "our DFT code", "energy_above_hull_meV_per_atom": 63, "magnetic_order": "none"}, "notes_on_the_results": {"notes": ["The highest energy at which K 3p holds most of the states is −11.49 eV, and the next band begins 1.25 eV above that.", "The remaining notes are on the crystal's structure and ground state.", "The crystal's relaxation moved far from the starting structure."]}, "run_times": {"this_property": ["Our DFT code, r²SCAN single point with density of states (10 atoms, 5×5×5 k-mesh, 1,210-point k-mesh for the density of states): 90 s on 16 vCPUs (Intel Xeon)."]}}